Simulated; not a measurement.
{"formula": "Ni3Pt", "space_group": "Pnma", "property": "magnetocrystalline anisotropy and orbital moments", "method": {"name": "r²SCAN with spin–orbit coupling, in the projected form, by second variation, summed by tetrahedra, without the spins' canting", "program": "dft", "known_error": "On 20 ferromagnetic metals in our tests, given their measured structures and orders, it had the measured easy direction for 16 and the anisotropy constant within a factor of two for 10, but another order can reverse its sign. r²SCAN has no unique form for spins that can tilt. On 60 random magnets with small cells, in the DFT code but with smearing, older PAW data and coarser k-meshes, the spin–orbit part in its multicollinear form, which we trust less, differed from the projected form's by a median of 21%, and had the other sign for 6."}, "notes": ["The anisotropy field is 2K/M, the magnetic hardness is √(K/μ₀M²), and the bound on the energy product is for a coercivity as large as that field.", "With so heavy an element, second variation can be a third off a self-consistent result.", "The anisotropy is for 0 K, and includes the dipolar energy. We haven't tested the orbital moments against measurements.", "An element's sites are numbered as they come in the structure.", "The remaining notes are on the crystal's structure and ground state.", "r²SCAN can give a metal moments that are too large, or that the real one lacks, and can choose the wrong order."], "structure": {"cell": {"a": 4.487, "b": 8.361, "c": 5.13}, "sites": [["Ni", "4c", 0.0815, 0.25, 0.1245], ["Ni", "8d", 0.2417, 0.5015, 0.871], ["Pt", "4c", 0.0783, 0.25, 0.6118]], "relaxed_in": "r²SCAN", "starting_structure": "a calculated one from the Alexandria database"}, "values": {"anisotropy_constant_MJ_per_m3": 2.42, "anisotropy_energy_meV_per_magnetic_atom": 0.24, "easy_axis": "c", "hard_axis": "a", "direction_is_clear_of_the_k_point_error": true, "anisotropy_field_T": 9.3, "magnetic_hardness_parameter": 2.66, "bound_on_the_energy_product_kJ_per_m3": 86, "spin_magnetisation_T": 0.66, "orbital_moments_μB": {"spins along c": {"Ni1": 0.044, "Ni2": 0.041, "Pt": 0.074}, "spins along b": {"Ni1": 0.012, "Ni2": 0.051, "Pt": 0.068}}}, "measured": ["Measured on Ni0.75Pt0.25 (alloy): saturation moment per atom 0.44 μB."], "ground_state": {"method": "r²SCAN", "program": "dft", "energy_above_hull_meV_per_atom": 32, "magnetic_order": "ferromagnetic"}, "notes_on_the_results": {"notes": ["Spin–orbit coupling is added to the collinear state by second variation. In r²SCAN the spin moments within atomic spheres are Ni1 0.76, Ni2 0.95, Pt 0.29 μB.", "The easiest direction is c. Spins along b cost 0.242 meV per magnetic atom more, and along a, the hardest, 0.326. The barrier between the first two is K = 2.42 MJ/m³, to within about 0.15 from the k-points and how they are summed.", "In meV per magnetic atom, the energy along b less that along c is made of +0.218 from spin–orbit coupling in second variation with smearing, +0.023 from removing the smearing and +0.001 from the dipolar fields between the atoms (without a sample's shape). Half the change in each element's spin–orbit energy is Ni +0.023, Pt +0.162. That splits what two elements cause together equally between them, and would add up to the first part if second order were exact.", "Orbital moments are means over a site's atoms, projected on orthogonalised (Löwdin) atomic orbitals, in second variation, and positive where parallel to the atom's spin.", "The dipolar part is summed over the spin density of the run without spin–orbit coupling. It leaves out each atom's field on itself, taking an atom to be all the points that lie nearest to it.", "In its projected form, r²SCAN sees the spin density only along the direction that is being tested, so a tilt of the spins away from that direction has no exchange field. Symmetry lets the spins cant when they lie along some of these directions. The projected form leaves out the energy of that canting, which can exceed the whole anisotropy, and reverse its sign.", "The finest k-mesh has 5,832 points. The directions' energies are summed on it by tetrahedra, which have no smearing but converge more slowly with the k-mesh. The density, the spin and orbital moments and the elements' shares have a Gaussian smearing of 0.1 eV. The PAW data and the cutoff, of 627 eV, are the defaults of the DFT code.", "The remaining notes are on the crystal's structure and ground state.", "The crystal lies 32 meV per atom above another structure of this formula, one from the Materials Project in space group Pm-3m."]}, "run_times": {"this_property": ["r²SCAN single point (16 atoms, 216 k-points, spin-polarised): 57 s on 8 vCPUs (Intel Xeon).", "NumPy and SciPy, dipolar sum over the spin density: 8 s on 8 vCPUs (Intel Xeon).", "r²SCAN single point with force-theorem magnetic anisotropy, continued from the converged state, 2 runs (16 atoms, 216 k-points, spin-polarised): 6.6 min (1,728-point k-mesh for the non-self-consistent bands) and 18 min (5,832-point k-mesh for the non-self-consistent bands) on 8 vCPUs (Intel Xeon).", "Together these used 3.5 vCPU-hours."]}}